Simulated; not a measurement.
{"formula": "C7H11NO5", "space_group": "P-1", "property": "spin–orbit splittings at the band edges", "method": {"name": "r²SCAN with spin–orbit coupling", "program": "dft", "known_error": "In our tests on 11 semiconductors with no atom heavier than tellurium, r²SCAN's split-off energies were typically 5% under the measured ones (in Carrier and Wei, arXiv:cond-mat/0403409), while its gaps are usually too narrow, and its spin splittings have had only one test against measurement (Sakano et al., arXiv:1205.3005)."}, "notes": ["The bands, and so the gap, were made self-consistent with spin–orbit coupling, with no atom moved.", "The crystal has an inversion, which with time reversal keeps every level twofold, so no band's spins are split.", "Coordinates of k are in the reciprocal axes of the conventional cell.", "The remaining notes are on the crystal's structure and ground state.", "In a crystal of molecules, the gap in r²SCAN+rVV10 was typically 35 to 45% narrower than by G₀W₀ in our tests."], "values": {"r²SCAN_gap_without_the_coupling_eV": 2.95, "r²SCAN_gap_with_the_coupling_eV": 2.95, "valence_top_at": "near k = (0.12, 0.13, −0.17)", "conduction_bottom_at": "zone-boundary point k = (0, 0.5, 0)", "valence_spin_splitting_meV": 0, "valence_spin_splitting_coefficient_α_eV_Å": 0, "conduction_spin_splitting_meV": 0, "conduction_spin_splitting_coefficient_α_eV_Å": 0}, "structure": {"cell": {"a": 6.58, "b": 6.964, "c": 9.688, "alpha": 73.51, "beta": 80.11, "gamma": 73.94}, "sites": [["C", "2i", 0.0343, 0.2064, 0.0454], ["C", "2i", 0.1975, 0.7381, 0.8883], ["C", "2i", 0.2052, 0.0345, 0.6879], ["C", "2i", 0.2251, 0.1316, 0.541], ["C", "2i", 0.2544, 0.7114, 0.6386], ["C", "2i", 0.2623, 0.011, 0.4414], ["C", "2i", 0.2751, 0.8015, 0.4919], ["H", "2i", 0.1421, 0.5414, 0.1787], ["H", "2i", 0.174, 0.1193, 0.7702], ["H", "2i", 0.225, 0.3889, 0.3958], ["H", "2i", 0.2539, 0.5716, 0.908], ["H", "2i", 0.2647, 0.5487, 0.6838], ["H", "2i", 0.295, 0.7944, 0.9413], ["H", "2i", 0.2779, 0.0816, 0.3262], ["H", "2i", 0.3034, 0.706, 0.4167], ["H", "2i", 0.3618, 0.5642, 0.2038], ["H", "2i", 0.3519, 0.2503, 0.8795], ["H", "2i", 0.4074, 0.8813, 0.1316], ["O", "2i", 0.0708, 0.3118, 0.9181], ["O", "2i", 0.164, 0.0642, 0.1173], ["O", "2i", 0.2079, 0.3333, 0.5052], ["O", "2i", 0.269, 0.4671, 0.2303], ["O", "2i", 0.5038, 0.7475, 0.1668], ["N", "2i", 0.2229, 0.8301, 0.7324]], "relaxed_in": "r²SCAN+rVV10", "starting_structure": "a measured one from the Crystallography Open Database"}, "ground_state": {"method": "r²SCAN+rVV10", "program": "dft", "energy_above_hull_meV_per_atom": 162, "magnetic_order": "none"}, "notes_on_the_results": {"notes": ["Without the coupling, neither edge is a threefold level that lies clear of the other bands, so no split-off energy is given.", "The remaining notes are on the crystal's structure and ground state.", "Its volume ends 6% smaller than in the measured structure from which it began. The calculation leaves out thermal and zero-point expansion."]}, "run_times": {"this_property": ["r²SCAN single point, 2 runs (48 atoms): 11 s (32 k-points) and 14 s (112 k-points) on 16 vCPUs (AMD EPYC).", "r²SCAN single point with band energies, 2 runs (48 atoms, 32 k-points): 10 s (bands at 45 k-points) and 23 s (bands at 116 k-points) on 16 vCPUs (AMD EPYC).", "r²SCAN+SOC single point with band energies (48 atoms, 32 k-points, with a search for the band edges over many further k-points): 22 s on 16 vCPUs (AMD EPYC).", "Together these used 21 vCPU-minutes."]}}